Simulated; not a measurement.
{"formula": "NaClF5", "space_group": "Cmcm", "property": "optical response and colour of a metal", "method": {"name": "r²SCAN", "program": "dft", "known_error": "In our tests on 21 metals, its reflectance near 633 nm missed the measured one by 4 percentage points in the median, but by 19 to 28 in copper, TiN and AuAl₂, and in an earlier test by 38 in VN."}, "notes": ["The spectrum is that of independent particles, without local fields or spin–orbit coupling. The free electrons' damping isn't calculated, but taken as 0.1 eV. The transitions between bands are smeared by 0.1 eV, and their lifetimes, which would smooth peaks and dips, are left out.", "The lowest plasmon is taken as the first energy at which ε₁ rises through zero with an ε₂ under 2, or under 5 if that zero is sharp. The strongest peak of energy loss can lie far higher."], "caution": "Some of these results are doubtful; see the notes after them.", "values": {"unscreened_plasma_energy_of_free_electrons_eV": 2.78, "least_unscreened_plasma_energy_over_polarisations_eV": 0.03, "polarisation_of_plasmon_and_onset": "along a", "lowest_plasmon_eV": 3.05, "interband_onset_eV": 3.42, "width_of_clear_window_above_plasmon_eV": 0.36, "reflectance_percent": {"450 nm": 19, "550 nm": 34, "633 nm": 37, "650 nm": 37}, "permittivity_at_633_nm": {"ε1": 1.2, "ε2": 0.12}, "interband_ε2": {"0.5 eV": 0.0, "0.75 eV": 0.0, "1 eV": 0.0, "1.25 eV": 0.0, "1.5 eV": 0.0, "2 eV": 0.03, "3 eV": 0.36, "5 eV": 4.6}, "colour_CIELAB": {"L*": 65, "a*": -4, "b*": 20, "C*": 21}, "sunlight_absorbed_by_an_opaque_piece_percent": 67, "daylight_through_a_10_nm_film_percent": 88, "width_of_hyperbolic_range_eV": 2.37, "absorption_of_a_small_sphere_in_water_um2_per_um3": {"400 to 700 nm": 28, "700 to 1350 nm": 1.9}, "mean_interband_ε2_from_800_to_2500_nm": 0.0}, "structure": {"cell": {"a": 4.352, "b": 9.984, "c": 9.502}, "sites": [["Na", "4a", 0, 0, 0], ["Cl", "4c", 0, 0.3215, 0.25], ["F", "4c", 0, 0.8366, 0.25], ["F", "8f", 0, 0.1972, 0.1174], ["F", "8f", 0, 0.4482, 0.1174]], "relaxed_in": "r²SCAN", "starting_structure": "a calculated one from the Alexandria database"}, "ground_state": {"method": "r²SCAN", "program": "dft", "energy_above_hull_meV_per_atom": 108, "magnetic_order": "none"}, "notes_on_the_results": {"notes": ["A reflectance is a flat surface's at normal incidence, and the colour is that of its mirror reflection in daylight. They and ε are means over polarisations. The film is free-standing, and the sunlight is AM1.5G. The sphere is far smaller than the wavelength, and a value for a range is a mean over photon energy.", "The crystal is so anisotropic that the film is calculated from the whole tensor of ε, and not from its mean. The film's value is the daylight that passes through flat grains which are much wider than the wavelength, averaged over all their orientations, for unpolarised light that falls face on. A single crystal 10 nm thick would pass 64 to 98%, depending on its orientation. A film whose grains are far smaller than its thickness would pass 83%, by Bruggeman's effective medium. We haven't tested either model of the grains against a measured film, and grains of a size between them can give a value outside both.", "The free electrons' plasma energy is 2.78 eV (4.8 along a, 0.0 along b and 0.1 along c). The plasmon is given for light polarised along a, where the crystal conducts best. With the transitions between bands, the lowest plasmon lies at 3.05 eV, where that polarisation's ε₁ rises through zero and ε₂, with the free electrons' part, is 0.99. By axis, the lowest plasmons are: 3.05 eV along a, 5.38 eV along b and 5.52 eV along c.", "Up to 8 eV, the mean ε₂ of the transitions between bands has local peaks of 5.7 at 5.2 eV and 1.7 at 6.9 eV. For light polarised along a, the ε₂ of the transitions between bands first reaches 1 at 3.42 eV. It stays under 1 from the plasmon up to 3.42 eV, which is a clear window of 0.36 eV.", "At 633 nm, by axis, ε is −3.6 + 0.35i along a, 3.5 + 0.00i along b and 3.6 + 0.00i along c. Depending on the polarisation, it reflects 92% along a, 9% along b and 9% along c, a contrast of 83 points.", "Between 0.5 and 5 eV, a small sphere of it in water absorbs with its most prominent peak at 1.97 eV, where its cross-section for each volume is 198 μm² per μm³ and ε is −3.5 + 0.36i for the polarisation that absorbs most. The sphere's plasmon needs ε₁ near −3.5 and a small ε₂.", "From 0.3 eV, the lowest energy that is looked at, to 2.67 eV the crystal is hyperbolic: ε₁ is negative for one polarisation and positive for another, and in both larger in size than ε₂. The loss matters least at 1.74 eV, where ε is −5.3 + 0.44i along a, 3.4 + 0.00i along b and 3.5 + 0.00i along c. Its upper end is set by the negative ε₁, and just beyond it ε is −0.60 + 0.61i along a. The next widest such range is from 4.22 to 4.47 eV.", "Its free electrons move almost only along one direction. Such a metal often opens a gap by a Peierls distortion, which needs a larger cell or less symmetry than the relaxation allows.", "The remaining notes are on the crystal's structure and ground state.", "In our runs, under 1% of the halogen-rich crystals that began from a measured structure were metals without moments. So the real crystal may distort, split its valences or take moments, and have a gap, though HSE06 seldom opened one in such a metal's own structure."]}, "run_times": {"this_property": ["r²SCAN single point with independent-particle optics (14 atoms, 320 k-points, 160-point k-mesh for the optics, 116 bands, k·p interpolation between the k-points): 2.5 min on 4 vCPUs (Intel Xeon)."]}}